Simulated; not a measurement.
{"formula": "Ba2MnS3", "space_group": "Cmcm", "property": "magnetic ground state among collinear orders", "method": {"name": "r²SCAN+rVV10", "program": "dft", "known_error": "On insulators without a U in our tests, it told rightly whether a magnet has a net moment or is an antiferromagnet in 124 of 135, missed measured ordered moments by 0.4 μB on average, and gave an order to 9 of 22 that really have none. Its competing phases and elements may have used any of our builds. Put on one zero, their energies agreed within 0.13 meV per atom in nine of ten, but about one magnetic run in fifty ended in another state."}, "notes": ["The moments are spins alone, and a site's is that within a sphere whose radius is about 0.4 of its atom's shortest bond.", "A label such as S2 counts that element's sites, in the structure's order.", "Without a U, the gap in r²SCAN+rVV10 of a compound with moments on an open d shell can be several times too narrow."], "caution": "Some of these results are doubtful; see the notes after them.", "values": {"magnetic_order": "antiferromagnetic", "kind_of_order_is_decided_in_this_method": true, "net_moment_μB_per_formula_unit": 0.0, "site_moments_μB": {"Mn": [4.03, -4.03], "S2": [0.04, -0.04]}, "list_of_orders": [{"order": "the ground state's order (spins opposed in all of the Mn–Mn pairs at 4.27 Å, none at 6.18 Å and half at 7.07 Å)", "energy_meV_per_magnetic_atom": -50}, {"order": "spins opposed in all of the Mn–Mn pairs at 4.27 Å, half at 6.18 Å and half at 7.07 Å", "energy_meV_per_magnetic_atom": -49}, {"order": "spins opposed in all of the Mn–Mn pairs at 4.27 Å, all at 6.18 Å and half at 7.07 Å", "energy_meV_per_magnetic_atom": -48}, {"order": "spins opposed in none of the Mn–Mn pairs at 4.27 Å, all at 6.18 Å and all at 7.07 Å", "energy_meV_per_magnetic_atom": -11.3}, {"order": "parallel spins", "energy_meV_per_magnetic_atom": 0}]}, "structure": {"cell": {"a": 4.259, "b": 13.432, "c": 12.246}, "sites": [["Ba", "4a", 0, 0, 0], ["Ba", "4c", 0, 0.2517, 0.25], ["Mn", "4c", 0, 0.5333, 0.25], ["S", "4c", 0, 0.9366, 0.25], ["S", "8f", 0, 0.3575, 0.5987]], "relaxed_in": "r²SCAN+rVV10", "starting_structure": "a calculated one from the Open Quantum Materials Database"}, "ground_state": {"method": "r²SCAN+rVV10", "program": "dft", "energy_above_hull_meV_per_atom": 92}, "notes_on_the_results": {"notes": ["By their coarse meshes of k-points, the list's energies can be several meV off.", "The crystal lies 92 meV per atom above another structure of this formula, a measured one (COD 4344297) in space group Pnma.", "Spins are opposed in all of the Mn–Mn pairs at 4.26 Å. The spins form alternating (110) layers, 4.1 Å apart.", "This is the lowest state found from nine collinear starts. The list's distances and energies, per Mn, are from rougher runs with fewer k-points, on the structure relaxed from parallel spins. With the two compared states relaxed and with the full k-points, this state lies 53 meV per Mn below parallel spins. The list leaves out further states, from −10.4 up."]}}